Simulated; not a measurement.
{"material": "amorphous SiO₂/largely crystalline HfO₂ with an oxide layer of 75% Ba and 25% Dy", "family": "dipole layers between amorphous silica and largely crystalline hafnia", "design": {"dopant": "Ba", "codopant": "Dy", "share": 25}, "added_cations_1e14_per_cm2": {"Ba": 5.44, "Dy": 1.81}, "method": "Learned potentials made this structure. NEP89 quenched the two films, and PET-MAD relaxed them, and then, with every mass set to 25 u, melted the middle of the stack at 5000 K, held it at 3200 K for 4.5 ps, cooled it to 1400 K in 9 ps and then to 100 K, and relaxed it. r²SCAN in our DFT code at 500 eV (PAW, Γ point, dipole correction) then relaxed it for up to 12 steps, towards 0.12 eV/Å. Atoms tagged 0 stayed where the potentials put them, and those tagged 2 moved as one body. The undoped stacks' and crystalline oxides' values were calculated beforehand in our DFT code, with the same PAW files. A threshold shift is the vacuum step of a blank, which is the same stack with a layer of HfO₂, less this stack's. The learned potential is poor for open 4f shells, so it melted Y in place of Dy, and only the DFT relaxation tells the two apart. There Dy is trivalent, with its 4f electrons held in the core, so their levels are left out of the gap.", "check_against_measurements": "This method missed its check: for six elements, differences between mean shifts were 0.32 V off, where 0.25 was allowed and predicting no change gives 0.44. That supports a large change's direction, and not its size. The other quantities are unchecked. No measured shift was compared for Ba. Measured with Dy alone, in other stacks: about −0.25 V from a 1 nm cap, of which an unknown share reached the interface (Van Elshocht et al., Journal of Vacuum Science and Technology B 27, 209, 2009).", "limits": "There is no silicon channel, gate metal or fixed charge, and the layer was put at the interface by hand. The potentials have no explicit long-range electrostatics. PET-MAD's energies favour large dipoles more than r²SCAN's do, so it probably exaggerates differences between layers. The slab's free faces can set its gap. The melt's height is fixed by an assumed volume for each oxide, which the added thickness mostly repeats.", "note": "This is one small glass. Its step scatters from glass to glass by 0.6 to 1.2 V, depending on the layer, so only the mean of many is a prediction. A state's shares are as our DFT code divides it among the atoms, and another division would give other shares.", "caution": "Some of these results are doubtful; see the notes after them.", "zero_of_the_shifts": "The blank only adds HfO₂ to HfO₂, which should shift nothing, yet its vacuum step lies 0.26 ± 0.05 V from that of the stack with no layer, for an unknown cause. So the zero of these shifts is unsure by about that much, and those from the blank were mostly more negative than the measured ones.", "threshold_shift_of_all_cells_V": {"mean": -1.202, "standard_error": 0.08, "cells": 128, "mean_from_the_stack_with_no_layer": -0.937}, "r2SCAN": {"vacuum_step_hafnia_less_silica_eV": -1.272, "slab_gap_eV": 3.444, "highest_filled_state_shares": {"Si": 0.0, "O": 0.95, "Hf": 0.03, "Dy": 0.01, "Ba": 0.01}, "lowest_empty_state_shares": {"Si": 0.0, "O": 0.51, "Hf": 0.48, "Dy": 0.0, "Ba": 0.01}, "threshold_shift_V": 0.111, "largest_force_left_eV_per_angstrom": 0.043, "dopants": {"Ba": {"effective_coordination_number": 5.68, "oxygen_bond_angstrom": 2.718, "share_of_its_oxygens_on_Si": 0.45, "share_of_its_oxygens_on_Hf": 0.69}, "Dy": {"effective_coordination_number": 5.25, "oxygen_bond_angstrom": 2.265, "share_of_its_oxygens_on_Si": 0.0, "share_of_its_oxygens_on_Hf": 0.91}}, "Si_O_Si_bridges": 46, "oxygens_on_one_Si": 6, "O_O_bonds": 0}, "structure_from_the_learned_potentials": {"cell_angstrom": [10.5, 10.5, 30.0], "elements": "Si Si O O Si O Si O Si Si O O O O O O Si O O Si O O Si O O O O O Si O O O O Si O O Si Si O O Si O Si Si O O Si Si O O O O O O Si O O O O O O O Si O O Si O Si Si O O Si O O O O O O Hf O Hf O O O Hf O O O O O O O Hf O O Hf O O O Hf O Hf Hf Hf Hf O Hf O Hf Hf O Hf O O O O O Hf O O Hf Hf O O Hf Hf O O O O O O O O O Hf Hf O O O Hf O Hf Hf O Dy O Ba Ba O Ba O Ba O Dy Ba O O O O Ba", "tags": "01010000111000011101111001001111111001100001110001010110001110011110111022211112211121111122122211112122122121122121211221212111121112221121111211111111111111111", "positions_angstrom": [[4.026, 0.804, 6.193], [8.009, 3.782, 11.999], [7.85, 9.579, 5.347], [7.548, 6.597, 10.015], [6.425, 9.243, 6.104], [7.815, 1.216, 8.56], [9.622, 6.257, 6.022], [5.628, 2.714, 8.84], [4.61, 7.947, 10.789], [2.675, 2.243, 10.976], [1.144, 5.822, 11.704], [0.784, 2.546, 5.502], [5.471, 4.987, 5.553], [0.204, 5.222, 5.322], [9.85, 6.064, 7.641], [5.298, 7.73, 9.329], [6.856, 2.013, 9.632], [1.713, 9.881, 9.505], [6.724, 6.075, 7.614], [6.232, 6.417, 9.078], [10.439, 4.388, 9.798], [3.584, 3.657, 10.398], [0.465, 4.393, 11.331], [9.876, 7.841, 5.675], [8.093, 5.905, 5.512], [4.494, 9.509, 11.21], [2.8, 4.302, 5.441], [1.184, 4.244, 7.514], [7.258, 6.739, 11.591], [6.264, 0.853, 10.574], [1.547, 6.335, 9.171], [2.264, 1.896, 9.428], [5.908, 0.319, 13.093], [4.598, 3.945, 9.17], [5.469, 5.175, 9.77], [3.598, 0.368, 7.726], [8.024, 10.09, 8.47], [1.476, 7.11, 10.667], [8.31, 7.902, 12.085], [4.524, 2.376, 6.037], [1.084, 0.961, 5.805], [5.212, 10.276, 5.72], [9.383, 9.387, 5.916], [9.254, 8.642, 10.901], [9.634, 3.98, 12.19], [1.743, 0.826, 11.702], [1.238, 4.073, 5.903], [2.177, 0.593, 8.515], [4.113, 4.438, 7.694], [4.04, 1.633, 11.712], [6.049, 7.687, 5.706], [5.72, 7.274, 11.903], [2.629, 0.649, 5.324], [8.207, 9.333, 9.88], [5.156, 0.45, 11.686], [6.734, 9.429, 7.707], [9.28, 9.691, 7.522], [1.032, 0.646, 7.393], [7.65, 3.139, 10.537], [1.575, 3.263, 11.756], [3.295, 7.02, 10.862], [10.432, 10.447, 5.223], [4.257, 4.004, 6.136], [4.986, 1.044, 15.493], [7.366, 5.277, 12.289], [1.254, 9.936, 11.074], [10.111, 9.951, 11.442], [0.467, 5.274, 8.534], [2.039, 4.05, 15.394], [10.318, 7.596, 10.336], [1.3, 2.643, 15.007], [6.55, 6.152, 6.02], [5.504, 9.805, 23.965], [7.97, 8.385, 22.622], [2.955, 9.928, 24.078], [9.209, 3.487, 16.441], [7.601, 6.671, 20.627], [0.149, 1.194, 22.063], [5.282, 4.454, 19.918], [10.478, 9.956, 24.121], [9.806, 1.382, 23.768], [7.295, 6.524, 17.707], [0.234, 8.246, 22.097], [4.682, 4.363, 17.932], [9.573, 4.719, 23.635], [0.29, 8.482, 17.196], [0.895, 1.224, 18.454], [6.914, 9.911, 20.397], [7.702, 1.979, 20.208], [0.017, 4.965, 21.803], [3.066, 6.586, 24.006], [7.994, 4.534, 22.451], [2.638, 1.195, 19.611], [0.57, 3.045, 23.914], [8.439, 6.411, 24.096], [6.726, 9.99, 22.395], [7.173, 4.371, 19.337], [7.745, 8.918, 17.025], [5.456, 4.94, 21.956], [0.701, 8.33, 19.238], [5.534, 1.329, 22.159], [0.279, 2.3, 16.829], [4.209, 8.268, 23.516], [1.899, 3.041, 22.389], [6.703, 1.621, 14.616], [2.722, 8.295, 22.102], [1.611, 9.991, 22.472], [2.638, 8.507, 18.496], [4.261, 1.082, 23.769], [5.889, 1.138, 19.97], [5.517, 8.29, 18.757], [9.631, 8.06, 23.673], [0.379, 6.471, 23.977], [5.285, 8.264, 21.803], [2.8, 4.833, 22.161], [9.369, 9.445, 19.154], [5.787, 1.772, 24.777], [3.917, 8.236, 20.04], [4.369, 2.673, 20.137], [8.657, 2.991, 24.477], [6.935, 6.36, 22.578], [8.986, 5.141, 20.198], [8.045, 0.901, 23.047], [9.636, 3.602, 19.096], [4.329, 4.969, 23.67], [9.374, 9.978, 17.0], [4.564, 7.657, 15.702], [6.625, 3.101, 16.06], [0.22, 0.498, 15.832], [3.485, 3.046, 23.839], [6.095, 1.8, 18.118], [8.079, 0.381, 15.12], [4.345, 6.217, 19.682], [5.558, 6.798, 23.952], [2.739, 1.177, 22.247], [1.692, 6.495, 22.407], [7.809, 2.972, 17.886], [9.958, 6.537, 19.15], [6.017, 4.324, 24.456], [1.811, 6.982, 20.368], [4.667, 2.616, 16.755], [8.947, 1.298, 17.788], [7.497, 8.115, 18.933], [6.846, 2.838, 23.537], [7.572, 2.764, 13.147], [9.735, 1.19, 19.951], [1.603, 2.736, 20.46], [2.817, 9.757, 16.274], [2.014, 4.826, 19.185], [1.678, 8.498, 11.66], [3.583, 5.3, 12.893], [3.306, 1.535, 17.751], [10.216, 1.419, 13.442], [1.404, 4.137, 16.927], [5.166, 6.53, 17.381], [9.874, 5.991, 16.412], [4.16, 10.358, 20.049], [1.416, 10.053, 20.391], [3.658, 3.816, 15.365], [1.624, 5.34, 14.566], [6.475, 8.73, 14.633]]}, "structure_after_r2SCAN": {"cell_angstrom": [10.5, 10.5, 30.0], "elements": "Si Si O O Si O Si O Si Si O O O O O O Si O O Si O O Si O O O O O Si O O O O Si O O Si Si O O Si O Si Si O O Si Si O O O O O O Si O O O O O O O Si O O Si O Si Si O O Si O O O O O O Hf O Hf O O O Hf O O O O O O O Hf O O Hf O O O Hf O Hf Hf Hf Hf O Hf O Hf Hf O Hf O O O O O Hf O O Hf Hf O O Hf Hf O O O O O O O O O Hf Hf O O O Hf O Hf Hf O Dy O Ba Ba O Ba O Ba O Dy Ba O O O O Ba", "tags": "01010000111000011101111001001111111001100001110001010110001110011110111022211112211121111122122211112122122121122121211221212111121112221121111211111111111111111", "positions_angstrom": [[4.026, 0.804, 6.193], [7.984, 3.767, 11.996], [7.85, 9.579, 5.347], [7.548, 6.58, 10.013], [6.425, 9.243, 6.104], [7.815, 1.216, 8.56], [9.622, 6.257, 6.022], [5.628, 2.714, 8.84], [4.594, 7.908, 10.766], [2.67, 2.247, 10.97], [1.12, 5.801, 11.737], [0.784, 2.546, 5.502], [5.471, 4.987, 5.553], [0.204, 5.222, 5.322], [9.85, 6.064, 7.641], [5.286, 7.696, 9.312], [6.842, 2.001, 9.622], [1.757, 9.848, 9.495], [6.724, 6.075, 7.614], [6.229, 6.391, 9.078], [10.438, 4.392, 9.798], [3.558, 3.631, 10.364], [0.464, 4.364, 11.334], [9.876, 7.841, 5.675], [8.093, 5.905, 5.512], [4.441, 9.474, 11.152], [2.8, 4.302, 5.441], [1.184, 4.244, 7.514], [7.262, 6.733, 11.585], [6.25, 0.8, 10.512], [1.557, 6.317, 9.18], [2.205, 1.882, 9.436], [5.901, 0.23, 12.994], [4.589, 3.937, 9.175], [5.476, 5.154, 9.774], [3.598, 0.368, 7.726], [8.024, 10.09, 8.47], [1.479, 7.065, 10.684], [8.327, 7.886, 12.081], [4.524, 2.376, 6.037], [1.084, 0.961, 5.805], [5.212, 10.276, 5.72], [9.383, 9.387, 5.916], [9.26, 8.61, 10.871], [9.612, 3.937, 12.166], [1.751, 0.787, 11.711], [1.238, 4.073, 5.903], [2.177, 0.593, 8.515], [4.113, 4.438, 7.694], [4.037, 1.597, 11.664], [6.049, 7.687, 5.706], [5.731, 7.29, 11.889], [2.629, 0.649, 5.324], [8.204, 9.307, 9.866], [5.126, 0.404, 11.606], [6.734, 9.429, 7.707], [9.28, 9.691, 7.522], [1.032, 0.646, 7.393], [7.625, 3.119, 10.542], [1.543, 3.221, 11.745], [3.283, 6.99, 10.889], [10.432, 10.447, 5.223], [4.257, 4.004, 6.136], [4.848, 0.858, 15.338], [7.388, 5.282, 12.305], [1.283, 9.906, 11.058], [10.127, 9.918, 11.382], [0.467, 5.274, 8.534], [1.784, 3.85, 15.336], [10.322, 7.555, 10.335], [1.079, 2.45, 14.91], [6.55, 6.152, 6.02], [5.363, 9.513, 23.799], [7.829, 8.094, 22.456], [2.814, 9.637, 23.912], [8.992, 3.205, 16.325], [7.486, 6.405, 20.455], [0.012, 0.898, 21.899], [5.145, 4.198, 19.755], [10.337, 9.664, 23.955], [9.665, 1.09, 23.602], [7.053, 6.3, 17.545], [0.089, 7.942, 21.937], [4.487, 4.136, 17.804], [9.432, 4.428, 23.469], [0.104, 8.219, 17.012], [0.667, 0.835, 18.324], [6.756, 9.643, 20.216], [7.476, 1.736, 20.041], [-0.115, 4.68, 21.639], [2.925, 6.294, 23.84], [7.853, 4.242, 22.285], [2.419, 0.899, 19.44], [0.429, 2.753, 23.748], [8.298, 6.12, 23.93], [6.585, 9.698, 22.229], [7.037, 4.142, 19.159], [7.567, 8.694, 16.884], [5.321, 4.646, 21.794], [0.524, 8.017, 19.043], [5.393, 1.038, 21.993], [0.069, 2.05, 16.748], [4.068, 7.976, 23.35], [1.758, 2.749, 22.223], [6.595, 1.513, 14.518], [2.581, 8.003, 21.936], [1.47, 9.7, 22.306], [2.47, 8.16, 18.267], [4.12, 0.79, 23.603], [5.674, 0.871, 19.813], [5.294, 8.038, 18.564], [9.49, 7.769, 23.507], [0.238, 6.18, 23.811], [5.133, 7.998, 21.633], [2.659, 4.542, 21.995], [9.207, 9.144, 19.01], [5.646, 1.48, 24.61], [3.694, 7.96, 19.882], [4.202, 2.432, 19.995], [8.516, 2.7, 24.311], [6.794, 6.068, 22.412], [8.858, 4.838, 20.04], [7.904, 0.61, 22.881], [9.472, 3.256, 18.984], [4.188, 4.677, 23.504], [9.21, 9.74, 16.86], [4.36, 7.214, 15.352], [6.4, 2.951, 15.974], [0.058, 0.263, 15.696], [3.344, 2.754, 23.673], [5.867, 1.543, 17.961], [7.924, 0.243, 15.048], [4.207, 5.964, 19.564], [5.417, 6.506, 23.786], [2.598, 0.885, 22.081], [1.552, 6.204, 22.241], [7.604, 2.692, 17.773], [9.863, 6.188, 18.96], [5.876, 4.033, 24.29], [1.678, 6.722, 20.206], [4.449, 2.39, 16.603], [8.752, 1.02, 17.682], [7.267, 7.879, 18.787], [6.706, 2.547, 23.371], [7.526, 2.745, 13.139], [9.5, 0.874, 19.829], [1.432, 2.442, 20.296], [2.517, 9.516, 16.096], [1.892, 4.556, 19.06], [1.667, 8.467, 11.682], [3.467, 5.668, 13.324], [3.051, 1.322, 17.573], [10.052, 1.326, 13.302], [1.155, 3.865, 16.868], [4.939, 6.281, 17.224], [9.587, 5.752, 16.234], [3.976, 10.089, 19.833], [1.3, 9.702, 20.228], [3.406, 3.665, 15.284], [1.319, 5.2, 14.627], [6.282, 8.654, 14.585]]}, "notes_on_the_results": {"known_limit": "Where our DFT code holds a lanthanide's 4f shell in the core, it uses pslibrary's PAW files with an added f projector. That projector was set by agreement with VASP, so a repeat in VASP isn't wholly independent. "}, "run_times": ["melt and quench of 2 cells with the learned potential PET-MAD, 64 runs (161 atoms): 2,192 to 5,043 s each on 4 vCPUs (AMD EPYC, Intel Xeon).", "r²SCAN relaxation in our DFT code, 128 runs (161 atoms): 113 to 1,314 s each on 16 vCPUs (AMD EPYC, Intel Xeon).", "HSE06 single point in our DFT code, 4 runs (161 atoms): 537 to 1,134 s each on 16 vCPUs (AMD EPYC, Intel Xeon)."]}